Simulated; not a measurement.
{"formula": "LuCuAs2", "space_group": "P4/nmm", "property": "surface energy and work function", "of": {"face": "(1 0 0)", "termination": "LuCuAs2, with LuCuAs2 at 1.92 Å beneath it as cut"}, "method": {"name": "r²SCAN on a slab", "program": "dft", "known_error": "In our r²SCAN tests, work functions were 0.2 eV too low on average and up to 0.7 (37 faces of 16 crystals), and five elements' mean surface energies within 21% of measurement; compounds' are untested."}, "notes": ["The surface stress is rough: in our test on one face of a metal, it went from 0.8 to 1.9 N/m with the mesh and the thickness.", "The slab is bare and stoichiometric. A learned potential (PET-OMat) chose its cut and starting positions, from which r²SCAN relaxed it. A reconstruction may have been missed, and no other thickness was tried."], "values": {"surface_energy_J_per_m2": 1.25, "work_function_eV": 4.2, "tensile_surface_stress_averaged_over_directions_N_per_m": 0.5, "outer_atoms_move_out_from_slab_middle_A": {"Lu": -0.29, "Cu": -0.34, "As": {"least": 0.08, "greatest": 0.24}}}, "structure": {"origin_choice": 2, "cell": {"a": 3.835, "c": 9.731}, "sites": [["Lu", "2c", 0.25, 0.25, 0.2667], ["Cu", "2a", 0.75, 0.25, 0], ["As", "2b", 0.75, 0.25, 0.5], ["As", "2c", 0.25, 0.25, 0.8367]], "relaxed_in": "r²SCAN", "starting_structure": "a calculated one from the Materials Project", "slab": {"atoms": 24, "thickness_A": 11.5, "surface_cell": {"a": 3.84, "b": 9.73, "gamma": 90.0}}}, "ground_state": {"method": "r²SCAN", "program": "dft", "energy_above_hull_meV_per_atom": 6, "magnetic_order": "none"}, "notes_on_the_results": {"notes": ["The cut breaks 16.1 Lu–As (2.89 to 2.97 Å), 5.4 As–As (2.71 Å), 5.4 Cu–As (2.49 Å), 5.4 Cu–Cu (2.71 Å) and 5.4 Lu–Cu (3.23 Å) bonds per nm², for the two new faces together."]}, "run_times": {"this_property": ["The learned potential PET-OMat, first guess at the structure, which DFT may not use (8 atoms): 9 s on 4 vCPUs (Intel Xeon).", "The learned potential PET-OMat, screening and relaxations of candidate slabs, 3 runs (at most 112 atoms): from 28 s (1 face) to 3.4 min (12 faces) on 16 vCPUs (AMD EPYC), summing to 4.5 min.", "r²SCAN relaxation in a fixed cell, 3 runs (cell with vacuum): from 46 s (24 atoms, 40 k-points, 7 steps) to 65 s (32 atoms, 30 k-points, 8 steps) on 16 vCPUs (AMD EPYC), summing to 2.9 min.", "r²SCAN single point, 4 runs: from 29 s (16 atoms, 840 k-points) to 1.8 min (24 atoms, 90 k-points, cell with vacuum) on 16 vCPUs, summing to 4.0 min.", "r²SCAN single point, 2 runs (8 atoms): 30 s (1,530 k-points) and 68 s (1,650 k-points) on 4 vCPUs (AMD EPYC).", "Together these used 3.2 vCPU-hours.", "These runs were for 3 cuts of its faces together."]}}